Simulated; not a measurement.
{"formula": "NbCoRu", "space_group": "C2/m", "property": "magnetocrystalline anisotropy and orbital moments", "method": {"name": "r²SCAN with spin–orbit coupling, in the projected form, by second variation, summed by tetrahedra", "program": "dft", "known_error": "On 20 ferromagnetic metals in our tests, given their measured structures and orders, it had the measured easy direction for 16 and the anisotropy constant within a factor of two for 10, but another order can reverse its sign. r²SCAN has no unique form for spins that can tilt. On 60 random magnets with small cells, in the DFT code but with smearing, older PAW data and coarser k-meshes, the spin–orbit part in its multicollinear form, which we trust less, differed from the projected form's by a median of 21%, and had the other sign for 6. In the projected form, second variation came within 10% of self-consistent runs for 56 of the 58 of those that had both."}, "notes": ["In the calculated order, spins are opposed in half of the Co–Co pairs at 2.76 Å and in all at 3.74 Å. The real crystal's pattern can be another.", "The anisotropy is for 0 K, and includes the dipolar energy. We haven't tested the orbital moments against measurements.", "An element's sites are numbered as they come in the structure.", "The remaining notes are on the crystal's structure and ground state.", "r²SCAN puts the magnetic metals Cr, Fe and Co too low in energy beside many of their compounds, so one that has been made can seem unstable, most of all where that element is among its competing phases.", "r²SCAN can give a metal moments that are too large, or that the real one lacks, and can choose the wrong order."], "caution": "The crystal's structure or ground state is in some doubt; see the notes after the results.", "structure": {"cell": {"a": 8.158, "b": 3.897, "c": 5.452, "beta": 103.82}, "sites": [["Nb", "4i", 0.3485, 0, 0.1986], ["Co", "4i", 0.3252, 0, 0.6684], ["Ru", "2a", 0, 0, 0], ["Ru", "2c", 0, 0, 0.5]], "relaxed_in": "r²SCAN", "starting_structure": "a calculated one from the Alexandria database"}, "values": {"anisotropy_constant_MJ_per_m3": 0.56, "anisotropy_energy_meV_per_magnetic_atom": 0.15, "easy_axis": "[−0.18 0.08 1]", "hard_axis": "[−0.82 1 −0.63]", "direction_is_clear_of_the_k_point_error": true, "orbital_moments_μB": {"spins along [−0.18 0.08 1]": {"Nb": 0.002, "Co": 0.057, "Ru2": 0.012}, "spins along [0.28 1 0.17]": {"Nb": 0.0, "Co": 0.061, "Ru2": 0.014}}}, "ground_state": {"method": "r²SCAN", "program": "dft", "energy_above_hull_meV_per_atom": 104, "magnetic_order": "antiferromagnetic"}, "notes_on_the_results": {"notes": ["Spin–orbit coupling is added to the collinear state by second variation. In r²SCAN the spin moments within atomic spheres are Nb ±0.04, Co ±1.39, Ru2 ±0.24 μB.", "The easiest direction is [−0.18 0.08 1]. Spins along [0.28 1 0.17] cost 0.147 meV per magnetic atom more, and along [−0.82 1 −0.63], the hardest, 0.223. The barrier between the first two is K = 0.56 MJ/m³, to within about 0.02 from the k-points and how they are summed. The order has less symmetry than the crystal, and this is for the domain whose spins are reversed by the shortest step along [110] and kept by that along [1 −1 0].", "In meV per magnetic atom, the energy along [0.28 1 0.17] less that along [−0.18 0.08 1] is made of +0.143 from spin–orbit coupling in second variation with smearing, +0.003 from removing the smearing and +0.000 from the dipolar fields between the atoms (without a sample's shape). Half the change in each element's spin–orbit energy is Nb +0.015, Co +0.044, Ru +0.083. That splits what two elements cause together equally between them, and would add up to the first part if second order were exact.", "Orbital moments are means over a site's atoms, projected on orthogonalised (Löwdin) atomic orbitals, in second variation, and positive where parallel to the atom's spin.", "The dipolar part is summed over the spin density of the run without spin–orbit coupling. It leaves out each atom's field on itself, taking an atom to be all the points that lie nearest to it.", "In its projected form, r²SCAN sees the spin density only along the direction that is being tested, so a tilt of the spins away from that direction has no exchange field.", "The finest k-mesh has 1,920 points. The directions' energies are summed on it by tetrahedra, which have no smearing but converge more slowly with the k-mesh. The density, the spin and orbital moments and the elements' shares have a Gaussian smearing of 0.1 eV. The PAW data and the cutoff, of 561 eV, are the defaults of the DFT code.", "The remaining notes are on the crystal's structure and ground state.", "Another structure of this formula, one from OQMD in space group P6_3/mmc, lies 68 meV per atom below the crystal.", "In its magnetic order, a distortion strains the crystal by up to 0.4% and shifts atoms by up to 0.02 Å, which is averaged out in the structure that is given."]}, "run_times": {"this_property": ["r²SCAN single point (12 atoms, 240 k-points, spin-polarised): 2.7 min on 8 vCPUs (Intel Xeon).", "NumPy and SciPy, dipolar sum over the spin density: 21 s on 8 vCPUs (Intel Xeon).", "r²SCAN single point with force-theorem magnetic anisotropy, continued from the converged state (12 atoms, 240 k-points, 1,920-point k-mesh for the non-self-consistent bands, spin-polarised): 25 min on 8 vCPUs (Intel Xeon).", "Together these used 3.7 vCPU-hours."]}}